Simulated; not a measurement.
{"step": "Ir(C2H4)2(acac)* → Ir(C2H4)(acac)* + C2H4*", "covered_by": "O*, 12 in the cell, or 7.4 a nm²", "abbreviations": {"acac": "acetylacetonate, C5H7O2"}, "face": "Ir(111)", "about": "Part of a network of reactions for the thermal atomic layer deposition of Ir on itself. The slab was cut from the crystal at rev-vdW-DF2's lattice (a = 3.859 Å), and is 11.1 Å thick, with its lowest 67% of atoms held. In rev-vdW-DF2's tests of this slab with Cl, CO and an adatom, a finer k-mesh than the energies' moved an energy of adsorption by up to 0.02 eV (1.0%), a wider cell (where the site was the same) by 0.05 eV (2.3%), and more held layers by 0.06 eV (2.9%), where the percentages are of those energies' mean size.", "method": "Plane-wave PAW DFT in our DFT code. rev-vdW-DF2 made the structures and vibrations, from starts that learned potentials proposed, and r²SCAN+rVV10, optB88-vdW and RPBE are single points on those structures. optB88-vdW is close kin to rev-vdW-DF2, so their agreement shows little. RPBE has no dispersion, so it binds large fragments too weakly, to the slab and to each other. A star marks what is adsorbed. Energies are electronic, with no zero-point energy unless they say so. PET-MAD ran with D3 dispersion. The slab is Ir150, with its lowest 100 atoms held, in a cell of 1.61 nm² by 30 Å, with a dipole correction. Its k-mesh is 2×2 shifted for structures and 3×3 shifted for energies, which are extrapolated from a Gaussian smearing of 0.2 eV. Each energy had a search for lower electronic states. rev-vdW-DF2's also tested for a magnet, and the other methods have spin only where it found one. In a bond or a structure the slab's atoms are marked (s) and the layer's (l), and z is from the slab's highest atom under the layer alone. Atoms count as bonded within 1.22 times the sum of their covalent radii plus 0.1 Å, and hollows of different stacking aren't told apart. Wavenumbers are with the slab held still, so by the reduced mass the stretch of a bond to one of its atoms is too low, by up to about half where that atom is much the lighter. The layer is held still too, so the stretch of a heavy atom's bond to one of its light atoms can be several times too low. The layer's copies are spectators, and whatever the equation names is added to them. Every structure has that same count, which stay whole on the slab but are arranged anew, and its energy is taken against the layer alone, as its own search arranged it, which needn't be the lowest way. What is added can squeeze the spectators into the rest of a small cell, which can cost more than on a wide face at this coverage. Only a metal atom that is added, bare or in a complex, may bond to spectators, and not if one of its ligands is their like. Any other bond to one counts as another species, and so as another step. Whether such a layer would form, or last at a process's temperature, isn't tested here. Each reactant and product is at its lowest found, in a cell of its own with the whole layer. But Ir(C2H4)2(acac)* was sought by landing the free molecule, so a lower form may lie behind a barrier. A path may pass through such a form, and the values still count from the given one.", "the_layer_alone_in_rev-vdW-DF2": {"copies_by_their_bonds": {"O to 3 Ir": 12}}, "search": "The learned potential PET-MAD began 32 scans, tried tops in 112 further arrangements of the spectators, and refined the lowest. DFT tried 2 of its lowest paths, and a lower one may exist. Moves between sites, of the spectators too, are taken to be faster than the step.", "known_errors": ["Against 15 barriers of small molecules on Ru, Rh, Ir and NiAl, derived from measurements (three are those of functionals that match molecular beams, one of them RPBE), the mean absolute error was 0.41 eV (46% of the mean size) in rev-vdW-DF2, 0.50 (55%) in r²SCAN+rVV10, 0.35 (39%) in optB88-vdW and 0.16 (18%) in RPBE. On average rev-vdW-DF2 put the 7 from the gas 0.56 eV (77%) too low, the 5 splittings on the surface 0.29 eV (31%) too low and the 3 recombinations 0.28 eV (22%) too high. In rev-vdW-DF2, 29 differences between them of over 0.2 eV (0.87 on average) were 58% off, and 86% had the right sign. So rev-vdW-DF2 missed our pass mark (0.2 eV and 25%, with differences under 50% off and 85% right in sign). RPBE met it. Trends between faces are barely tested. No measured case had a halogen, a precursor or a large ligand, or was on Mo or a silicide.", "In all 26 whole reactions that were checked against tabulated enthalpies (of metal halides, carbonyls and RuO₄), all four methods put the way from the gaseous precursor to the film too far uphill, by a mean 1.6 to 1.9 eV a molecule (47% to 57% of the mean size). Their spread doesn't show this error, and how it's shared among the steps is unknown.", "That check is of clean faces. Among spectators only two values were checked, water's binding among O on Ru and CO's barrier to burning among O on Rh (with 0.44 of a layer, against the measured 0.5), and the mean absolute error was 0.18 eV (20% of the mean size) in rev-vdW-DF2, 0.33 (37%) in r²SCAN+rVV10, 0.18 (21%) in optB88-vdW and 0.27 (30%) in RPBE. These are too few for a pass.", "A lower arrangement may exist. A fragment that is no step's reactant has seldom had such a start.", "Of 161 random states and tops on covered faces, a search twice as long from another seed found one lower by over 0.1 eV for 29 (18%), by 1.12 eV at most, and only a higher one for 25. It found one for 1 of the 2 that had none.", "In 14 random cases with no spin in the narrower cells, VASP's r²SCAN+rVV10 gave the saddles' heights over their two ends within 0.008 eV of this program's on average (1.0% of their mean size), and 0.04 eV at worst."], "outcome": "The top is a saddle that was converged on DFT's forces, with a negative curvature along its mode. DFT relaxations from its two sides gave the structures before and after it. Those could stop at 0.05 eV/Å, so either may be a shelf and no true minimum.", "top_above_the_reactants_eV": {"covered": {"rev-vdW-DF2": 1.05, "r²SCAN+rVV10": 1.2, "optB88-vdW": 1.0, "RPBE": 0.76, "range": "0.44 eV, 44% of their mean size (0.20 eV without RPBE)"}, "clean": {"rev-vdW-DF2": 0.41, "r²SCAN+rVV10": 0.39, "optB88-vdW": 0.46, "RPBE": 0.54}}, "top_above_the_free_molecule_eV": {"covered": {"rev-vdW-DF2": -0.58, "r²SCAN+rVV10": -1.1, "optB88-vdW": -0.66, "RPBE": 2.43, "range": "3.53 eV, 296% of their mean size (0.52 eV without RPBE)", "signs": "differ, but only by RPBE's"}, "clean": {"rev-vdW-DF2": -2.07, "r²SCAN+rVV10": -2.67, "optB88-vdW": -2.02, "RPBE": 0.87}}, "rise_of_the_top_from_the_clean_face_eV": {"rev-vdW-DF2": 1.49, "r²SCAN+rVV10": 1.57, "optB88-vdW": 1.36, "RPBE": 1.56, "range": "0.21 eV, 14% of their mean size (0.21 eV without RPBE)", "signs": "agree"}, "rates": {"about": "By transition-state theory, at kT/h over the highest in free energy of the top and the two sides, with no tunnelling, diffusion or count of equivalent paths. Where two fragments meet, a constant is per site, and is to be multiplied by both coverages. The adsorbate's atoms vibrate harmonically on a rigid slab, with imaginary modes and those under 50 cm⁻¹ raised to that, which understates the entropy of what is loosely bound. They leave out the layer's own vibrations and the entropy of its arrangements. The products apart have no energy here, so no rise to them is counted.", "°C": [200, 300, 400], "forward": {"rev-vdW-DF2_zero_point_change_to_the_top_eV": -0.1, "rev-vdW-DF2_prefactor_over_the_top_at_300_°C_per_s": "7.7e+14", "log10_rate_constant_per_s": {"rev-vdW-DF2": [4.6, 6.5, 7.9], "r²SCAN+rVV10": [3.1, 5.3, 6.8], "optB88-vdW": [5.2, 7.0, 8.3], "RPBE": [7.7, 9.1, 10.1], "range": [4.6, 3.8, 3.3], "range_without_RPBE": [2.1, 1.7, 1.5]}}, "from_the_gas": {"about": "Of an ideal gas that is trapped at every collision, and then either leaves or takes this step, on 15 sites a nm². It assumes a free way to where the path begins, which may be a ready hole in the layer, so the real chance may be orders of magnitude lower.", "collisions_per_site_and_s_at_10_Pa": [4300.0, 3900.0, 3600.0], "log10_chance_per_collision_if_the_way_in_is_free": {"rev-vdW-DF2": [-0.3, -1.0, -1.6], "r²SCAN+rVV10": [0.0, 0.0, 0.0], "optB88-vdW": [-0.1, -0.4, -1.0], "RPBE": [-32.0, -27.4, -24.1], "range": [32.0, 27.4, 24.1], "range_without_RPBE": [0.3, 1.0, 1.6]}}}, "in_rev-vdW-DF2": {"apart": {"Ir(C2H4)2(acac)*": "Ir to 2 Ir; C to 1 Ir (×2); O to 1 Ir"}, "along_the_path": {"before": {"eV_against_the_top_on_the_structures_mesh": -0.78, "parting_Ir1–C5_Å": 2.15, "bonded": "Ir to 3 Ir; C to 1 Ir (×2); O to 1 Ir"}, "top": {"eV_against_the_top_on_the_structures_mesh": 0.0, "parting_Ir1–C5_Å": 3.17, "bonded": "Ir to 3 Ir; C to 1 Ir (×2); O to 1 Ir"}, "after": {"eV_against_the_top_on_the_structures_mesh": -0.12, "parting_Ir1–C5_Å": 4.38, "bonded": "Ir to 3 Ir; C to 1 Ir (×2); O to 1 Ir"}}, "at_the_top": {"bonds_to_the_slab_Å": {"Ir1–Ir(s)": [2.69, 2.69, 2.76], "C18–Ir(s)": [2.18], "O19–Ir(s)": [2.1], "C20–Ir(s)": [2.19]}, "own_bonds_Å": {"C2–C5": 1.34, "Ir1–C8": 2.13, "Ir1–C11": 2.15, "C8–C11": 1.41, "C14–C18": 1.52, "Ir1–O19": 2.14, "C18–O19": 1.42, "C18–C20": 1.52, "C20–C22": 1.47, "C22–C23": 1.5, "Ir1–O27": 2.07, "C22–O27": 1.27}, "bader_charge_e": 0.19, "bader_charges_e": {"Ir1": 0.65, "C2": -0.04, "C5": -0.04, "C8": -0.08, "C11": -0.08, "C14": 0.02, "C18": 0.39, "O19": -0.94, "C20": -0.12, "C22": 0.79, "C23": 0.01, "O27": -1.04}, "work_function_eV": {"the_layer_alone": 6.26, "with_it": 5.03}, "wavenumbers_cm-1": "55i 53i 66 74 86 93 100 103 109 118 123 143 168 188 193 206 219 232 252 280 291 308 386 393 414 447 482 535 565 626 671 737 780 809 828 851 885 925 940 960 966 977 990 991 1001 1006 1022 1087 1136 1182 1193 1200 1227 1323 1330 1341 1346 1393 1403 1414 1418 1423 1430 1469 1491 1607 2911 2932 2996 2998 3009 3014 3016 3035 3044 3056 3062 3099 3118 3122 3147", "to_the_nearest_spectators_Å": ["H21–O(l) 2.25", "H16–O(l) 2.42", "H7–O(l) 2.49"], "structure_Å": "Ir1 0.00 0.00 2.21; C2 -0.76 -2.14 4.66; H3 -0.12 -1.82 5.48; H4 -1.82 -1.90 4.73; C5 -0.27 -2.83 3.62; H6 -0.92 -3.18 2.81; H7 0.78 -3.11 3.54; C8 1.39 0.02 3.82; H9 0.85 0.25 4.74; H10 1.98 -0.90 3.81; C11 1.73 1.06 2.93; H12 2.63 0.94 2.32; H13 1.45 2.10 3.14; C14 -4.01 -0.96 3.03; H15 -5.04 -0.58 2.99; H16 -4.03 -2.05 2.92; H17 -3.59 -0.71 4.02; C18 -3.17 -0.31 1.95; O19 -1.90 -0.92 1.88; C20 -3.06 1.20 2.03; H21 -4.06 1.63 2.21; C22 -2.16 1.81 3.01; C23 -2.57 3.11 3.63; H24 -1.88 3.38 4.45; H25 -3.61 3.08 3.99; H26 -2.52 3.90 2.86; O27 -1.05 1.33 3.40; Ir(s) -1.27 -0.76 -0.12; Ir(s) 1.42 -0.69 0.03; Ir(s) 0.08 1.56 0.02; Ir(s) -3.96 -0.68 -0.05; Ir(s) -2.65 1.66 -0.07; O(l) -5.28 3.24 1.23; O(l) -3.91 -3.80 1.25; O(l) 1.39 -3.83 1.23"}}, "notes": ["On the clean face, the reactants are still whole on both sides of the saddle, so it only changes how they're bound.", "The two faces' tops are bound in unlike ways, so their difference includes a change of path.", "In RPBE the reactant lies above the free molecule at this structure, so barriers and rates from that state mean little there."], "doubts": ["The barrier to getting through the layer from the gas has no estimate here, and may be what limits this step.", "Some of these results are doubtful; see the notes after them."], "notes_on_the_results": {"doubts": ["On PET-MAD 23 of 112 starts of Ir(C2H4)2(acac)* on the clean face broke up, so it may split as it lands. Its state is only the lowest that stayed whole."]}, "run_times": ["a search for a fragment's layers with the learned potential PET-MAD (179 atoms): 2,130 s on 16 vCPUs (AMD EPYC).", "anneals by molecular dynamics, and relaxations with a learned potential, and not DFT (162 atoms): 146 s on one shared H100.", "relaxations with a learned potential, and not DFT (162 atoms): 1 s on one shared H100.", "rev-vdW-DF2 relaxation of a slab in our DFT code, 4 runs (162 atoms): 179 to 242 s each on 16 vCPUs (AMD EPYC).", "a run of our DFT code that needed more memory, 3 runs (162 to 189 atoms): 199 to 470 s each on 16 vCPUs (AMD EPYC, Intel Xeon).", "rev-vdW-DF2 single point on a slab in our DFT code, with a search for lower electronic states, 3 runs (162 to 189 atoms): 805 to 1,369 s each on 32 vCPUs (AMD EPYC, Intel Xeon).", "a search for a fragment's poses with the learned potential PET-MAD (177 atoms): 3,212 s on 16 vCPUs (AMD EPYC).", "a search for a step's saddles with the learned potential PET-MAD, 2 runs (177 to 189 atoms): 4,366 to 5,527 s each on 16 vCPUs (AMD EPYC).", "a search for a fragment's poses among spectators with the learned potential PET-MAD (189 atoms): 2,689 s on 16 vCPUs (Intel Xeon).", "rev-vdW-DF2 search for a saddle and its ends in our DFT code, with the learned potential PET-MAD choosing the steps (189 atoms): 2,596 s on 16 vCPUs (AMD EPYC).", "r²SCAN+rVV10 single point on a slab in our DFT code, with a search for lower electronic states, 2 runs (162 to 189 atoms): 582 to 721 s each on 16 vCPUs (AMD EPYC).", "optB88-vdW single point on a slab in our DFT code, with a search for lower electronic states, 2 runs (162 to 189 atoms): 231 to 315 s each on 16 vCPUs (AMD EPYC).", "RPBE single point on a slab in our DFT code, with a search for lower electronic states, 2 runs (162 to 189 atoms): 204 to 349 s each on 16 vCPUs (Intel Xeon).", "rev-vdW-DF2 single point on a slab in our DFT code, with a search for lower electronic states (162 atoms): 308 s on 16 vCPUs (Intel Xeon).", "rev-vdW-DF2 force constants of an adsorbate by finite differences in our DFT code, 5 runs (189 atoms): 1,951 to 4,551 s each on 16 vCPUs (AMD EPYC, Intel Xeon)."]}